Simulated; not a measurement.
{"formula": "YbHf(PO4)2", "space_group": "C2/m", "property": "effective masses", "method": {"name": "r²SCAN without spin–orbit coupling or phonons, as the bare bands' conductivity masses, averaged over each edge's carriers at 300 K", "program": "The DFT code and BoltzTraP2 26.3.1"}, "notes": ["A carrier's mass is the harmonic mean over directions.", "The distance to the next band is the least at one k-point, among the states within 0.1 eV of the edge.", "Spin–orbit coupling on its heavy atoms can change the masses markedly.", "Values are capped at 50 mₑ. A heavier mass is only rough, and the interpolation's noise can make it far too light.", "r²SCAN puts ytterbium's filled 4f states too high, so the holes here may be theirs where a real crystal's aren't.", "Coordinates of k are in the reciprocal axes of the conventional cell.", "The remaining notes are on the crystal's structure and ground state.", "r²SCAN binds trivalent Yb too weakly, by about 0.6 eV for each Yb atom beyond its usual error, and divalent YbCl₂ by 0.4, in our tests against measurement.", "r²SCAN puts ytterbium's filled 4f states too high, so the real gap may be much wider than r²SCAN's.", "With spin–orbit coupling a gap in r²SCAN is usually too narrow, so it needn't be nearer the real one than the gap without."], "caution": "Some of these results are doubtful; see the notes after them.", "structure": {"cell": {"a": 8.216, "b": 5.354, "c": 7.134, "beta": 90.91}, "sites": [["Yb", "2a", 0, 0, 0], ["Hf", "2c", 0, 0, 0.5], ["P", "4i", 0.3592, 0, 0.7369], ["O", "4i", 0.24, 0, 0.5692], ["O", "4i", 0.2803, 0, 0.925], ["O", "8j", 0.032, 0.2626, 0.2838]], "relaxed_in": "r²SCAN", "starting_structure": "a calculated one from the Alexandria database"}, "values": {"electron_mass_mₑ": 1.1, "electron_masses_by_direction_mₑ": {"at 3° from c": 0.79, "along b": 1.0, "at 3° from the normal to the bc plane": 2.5}, "electron_density_of_states_mass_mₑ": 1.2, "effective_density_of_conduction_states_at_300_K_per_cm3": 3.1e+19, "conduction_bottom_at": "zone-boundary point k = (1, 0, 0)", "distance_to_the_next_conduction_band_eV": 0.67, "hole_mass_mₑ": "over 50", "hole_masses_by_direction_mₑ": {"at 14° from a": "over 50", "along b": "over 50", "at 14° from the normal to the ab plane": "over 50"}, "hole_density_of_states_mass_mₑ": "over 50", "valence_top_at": "Γ", "distance_to_the_next_valence_band_eV": 0.01}, "ground_state": {"method": "r²SCAN", "program": "dft", "energy_above_hull_meV_per_atom": 71, "magnetic_order": "none"}, "notes_on_the_results": {"notes": ["The valence band comes within 0.02 eV of its top at the zone-boundary point k = (1, 0, 0) too.", "Holes, whose edge lies at Γ: 1000 mₑ at 14° from a, 1200 along b and 2300 at 14° from the normal to the ab plane, with a harmonic mean of 1400. Their band comes within 0.02 eV of that edge at the zone-boundary point k = (1, 0, 0), where the gap counts as direct. Their density-of-states mass, with all bands and valleys, is 72 mₑ. At the edge's own wavevector, the next band lies 0.05 eV lower. Among the states within 0.1 eV of the edge, that vertical distance falls to about 0.01 eV.", "The gap of these bands, 0.11 eV, is well under HSE06's, 2.01, so their edges may be other states than the real ones, or have other shapes."], "on_the_method": {"known_error": "We have no test on bands as narrow as its holes', whose masses depend strongly on the functional, and whose real carriers often hop as small polarons."}}, "run_times": {"this_property": ["r²SCAN single point with band energies, 5 runs (12 atoms, 144 k-points): from 11 s (bands at 182 k-points) to 21 s (bands at 320 k-points) on 16 vCPUs (Intel Xeon), summing to 80 s.", "BoltzTraP2, band interpolation and Boltzmann transport (12 atoms, 8 bands, 483 irreducible k-points): 12 s on 4 vCPUs (AMD EPYC).", "Together these used 22 vCPU-minutes."]}}